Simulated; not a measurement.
{"formula": "NaZnP", "space_group": "P4/nmm", "property": "spin–orbit splittings at the band edges", "method": {"name": "r²SCAN with spin–orbit coupling", "program": "dft", "known_error": "In our tests on 11 semiconductors with no atom heavier than tellurium, r²SCAN's split-off energies were typically 5% under the measured ones (in Carrier and Wei, arXiv:cond-mat/0403409), while its gaps are usually too narrow, and its spin splittings have had only one test against measurement (Sakano et al., arXiv:1205.3005)."}, "notes": ["The bands, and so the gap, were made self-consistent with spin–orbit coupling, with no atom moved.", "The crystal has an inversion, which with time reversal keeps every level twofold, so no band's spins are split.", "The remaining notes are on the crystal's structure and ground state.", "A real form can lie above another if it is made at high pressure or temperature. DFT can also misrank two forms, as r²SCAN puts rutile above anatase, and hcp Co above bcc.", "The gap in r²SCAN is typically 20 to 30% too narrow, by our tests."], "caution": "The crystal's structure or ground state is in some doubt; see the notes after the results.", "values": {"r²SCAN_gap_without_the_coupling_eV": 1.21, "r²SCAN_gap_with_the_coupling_eV": 1.2, "valence_top_at": "Γ", "conduction_bottom_at": "Γ", "valence_spin_splitting_meV": 0, "valence_spin_splitting_coefficient_α_eV_Å": 0, "conduction_spin_splitting_meV": 0, "conduction_spin_splitting_coefficient_α_eV_Å": 0}, "structure": {"origin_choice": 2, "cell": {"a": 4.03, "c": 6.864}, "sites": [["Na", "2c", 0.25, 0.25, 0.3552], ["Zn", "2a", 0.75, 0.25, 0], ["P", "2c", 0.25, 0.25, 0.7886]], "relaxed_in": "r²SCAN", "starting_structure": "a calculated one from the Materials Project"}, "ground_state": {"method": "r²SCAN", "program": "dft", "energy_above_hull_meV_per_atom": 21, "magnetic_order": "none"}, "notes_on_the_results": {"notes": ["Without the coupling, neither edge is a threefold level that lies clear of the other bands, so no split-off energy is given.", "The remaining notes are on the crystal's structure and ground state.", "The crystal lies 21 meV per atom above another structure of this formula, one built by analogy with a form of KZnP, in space group P6_3/mmc."]}, "run_times": {"this_property": ["r²SCAN+SOC single point with band energies (6 atoms, 96 k-points, with a search for the band edges over many further k-points): 6 s on 16 vCPUs (AMD EPYC)."]}}